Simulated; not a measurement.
{"formula": "Pd3P2S8", "space_group": "P-3m1", "property": "an insulator's optical gap, which is its quasiparticle gap less the exciton's binding", "method": {"name": "G₀W₀ with the Bethe–Salpeter equation, starting from the crystal as relaxed in r²SCAN+rVV10", "program": "dft", "as_run": ["Optical gap by G₀W₀ and the Bethe–Salpeter equation, in the DFT code, from r²SCAN's states on its structure from r²SCAN+rVV10. Spin–orbit coupling, phonons and the ions' screening are left out."], "by_quantity": ["optical gap: G₀W₀ and the Bethe–Salpeter equation, for the lowest exciton, which may be dark or indirect; estimated for the indirect exciton, with the direct one at 2.33 eV"], "in_general": "The lowest singlet exciton's binding energy is taken off G₀W₀'s gap from r²SCAN, which copper can make 1 eV too low. Spin–orbit coupling, phonons and the ions' screening are left out. The result missed 45 measured optical gaps above 3 eV by 0.4 eV on average, against HSE06's 0.8. It was 0.3 eV too high in d⁰ and f⁰ oxides under 5 eV, probably partly because our basis is incomplete, and averaged 0.3 too low above 5 eV. The DFT code calculates the quasiparticle levels and solves the equation. Our own scripts extrapolate both in k-points and basis, subtract the binding from the gap, and use the Wannier–Mott formula for an exciton that is too wide.", "caveats": ["No parameter was fitted to measurement, but r²SCAN is G₀W₀'s usual start here because it came nearest to measured gaps in tests, which may have included this crystal."]}, "notes": ["Optical gap by G₀W₀ and the Bethe–Salpeter equation, in the DFT code, from r²SCAN's states on its structure from r²SCAN+rVV10. Spin–orbit coupling, phonons and the ions' screening are left out."], "values": {"optical_gap_by_G₀W₀_and_the_Bethe–Salpeter_equation_in_eV": "2.23 (estimated for the indirect exciton, with the direct one at 2.33 eV)", "energy_of_the_lowest_direct_exciton_by_G₀W₀_and_the_Bethe–Salpeter_equation_in_eV": 2.33, "excess_of_the_least_direct_gap_over_the_band_gap_by_G₀W₀_before_the_exciton_in_eV": 0.1, "binding_energy_of_the_exciton_that_the_optical_gap_counts_in_eV": 0.41, "band_gap_by_G₀W₀_before_the_exciton_in_eV": 2.64, "is_found_to_have_a_dark_or_weak_lowest_exciton_with_no_bright_line_within_0.4_eV_(counted_as_no_if_its_brightness_isn't_calculated)": false}, "structure": {"cell": {"a": 6.882, "c": 7.242}, "sites": [["Pd", "3e", 0.5, 0, 0], ["P", "2d", "1/3", "2/3", 0.3333], ["S", "2d", "1/3", "2/3", 0.5972], ["S", "6i", 0.1794, 0.8206, 0.1872]], "relaxed_in": "r²SCAN+rVV10", "starting_structure": "a measured one from the Crystallography Open Database"}, "notes_on_the_results": {"notes": ["Band gap by G₀W₀: 2.64 eV, indirect, from A to K. The least direct gap is 2.74 eV, at K.", "On r²SCAN's bands, all moved by one shift, the equation binds the lowest singlet exciton by 0.41 eV below the least direct gap, with an electronic permittivity of 5.96 in the random-phase approximation, after numerical corrections to the 0.40 and 0.40 eV that meshes of 72 and 144 k-points give. On G₀W₀'s own levels, by a run on a coarse mesh, that becomes 0.41 eV.", "The lowest singlet is dark, with an oscillator strength under 0.0001 per nm³. It sets the optical gap all the same, since it can still absorb a little, by itself or with a phonon. The first bright line lies about 180 meV above it.", "Optical gap: 2.23 eV, with a numerical error of about 0.06 eV. That is an estimate of the indirect exciton's energy. Only the direct exciton is calculated, which lies at 2.33 eV, and the indirect one is taken to be bound as strongly. A compact exciton gains less from an indirect gap, so the real edge may lie somewhat higher. Light makes an indirect exciton only with a phonon, so absorption begins weakly."], "on_the_method": {"caveats": ["Optical gap: 2.23 eV, with a numerical error of about 0.06 eV. That is an estimate of the indirect exciton's energy."], "uncertainty_of_the_calculation": {"optical gap": "0.06 eV"}}}, "run_times": {"this_calculation": ["G₀W₀@r²SCAN quasiparticle energies with their ground state, 5 runs (13 atoms): from 14 s (2×2×2 k-mesh, 730 bands, 100 eV screening cutoff) to 56 s (6 k-points, 1,485 bands, 165 eV screening cutoff) on 4 vCPUs (AMD EPYC), summing to 2.1 min.", "G₀W₀@r²SCAN quasiparticle energies with their ground state (13 atoms, 6 k-points, 2,883 bands, 260 eV screening cutoff): 76 s on 16 vCPUs (AMD EPYC).", "r²SCAN+rVV10 single point with band energies (13 atoms, 48 k-points, bands at 3 k-points): 6 s on 4 vCPUs (AMD EPYC).", "r²SCAN single point, 2 runs (13 atoms): 10 s (48 k-points) and 12 s (144 k-points) on 4 vCPUs (AMD EPYC).", "r²SCAN single point with band energies, 4 runs (13 atoms): from 9 s (48 k-points, bands at 19 k-points) to 14 s (144 k-points, bands at 13 k-points) on 4 vCPUs (AMD EPYC), summing to 46 s.", "r²SCAN single point with band energies (13 atoms, 144 k-points, bands at 53 k-points): 11 s on 16 vCPUs (AMD EPYC).", "r²SCAN DFPT permittivity and Born charges with their ground state (13 atoms, 5×5×5 k-mesh, 6×6×6 k-mesh for the field's response in a reduced basis, 8×8×8 k-mesh for the sum of the electric susceptibility): 2.1 min on 16 vCPUs (AMD EPYC).", "BSE@r²SCAN singlet and triplet excitons with their ground state and RPA screening, 5 runs (13 atoms): from 11 s (18 k-points, 13 valence and 5 conduction bands, 239 empty bands in the screening, 50 eV screening cutoff) to 10 min (144 k-points, 13 valence and 5 conduction bands, 239 empty bands in the screening, 50 eV screening cutoff) on 16 vCPUs, summing to 15 min.", "BSE@G₀W₀@r²SCAN singlet exciton with its quasiparticle energies and ground state (13 atoms, 72 k-points, 13 valence and 5 conduction bands, 674 empty bands in the screening, 100 eV screening cutoff): 14 min on 16 vCPUs (AMD EPYC).", "Together these used 8.8 vCPU-hours."]}}